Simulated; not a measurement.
{"formula": "InOF", "space_group": "Pbcm", "property": "spin–orbit splittings at the band edges", "method": {"name": "r²SCAN with spin–orbit coupling", "program": "dft", "known_error": "In our tests on 11 semiconductors with no atom heavier than tellurium, r²SCAN's split-off energies were typically 5% under the measured ones (in Carrier and Wei, arXiv:cond-mat/0403409), while its gaps are usually too narrow, and its spin splittings have had only one test against measurement (Sakano et al., arXiv:1205.3005)."}, "notes": ["The bands, and so the gap, were made self-consistent with spin–orbit coupling, with no atom moved.", "The crystal has an inversion, which with time reversal keeps every level twofold, so no band's spins are split.", "The remaining notes are on the crystal's structure and ground state.", "The gap of an oxide of Zn, Cd, In or tetravalent Sn in r²SCAN is often half the real one."], "caution": "The crystal's structure or ground state is in some doubt; see the notes after the results.", "structure": {"cell": {"a": 5.034, "b": 5.412, "c": 5.533}, "sites": [["In", "4d", 0.1862, 0.0223, 0.25], ["O", "4c", 0.9648, 0.25, 0], ["F", "4d", 0.433, 0.364, 0.25]], "relaxed_in": "r²SCAN", "starting_structure": "a calculated one from the Alexandria database"}, "values": {"r²SCAN_gap_without_the_coupling_eV": 1.8, "r²SCAN_gap_with_the_coupling_eV": 1.8, "valence_top_at": "Γ", "conduction_bottom_at": "Γ", "valence_spin_splitting_meV": 0, "valence_spin_splitting_coefficient_α_eV_Å": 0, "conduction_spin_splitting_meV": 0, "conduction_spin_splitting_coefficient_α_eV_Å": 0}, "ground_state": {"method": "r²SCAN", "program": "dft", "energy_above_hull_meV_per_atom": 37, "magnetic_order": "none"}, "notes_on_the_results": {"notes": ["Without the coupling, neither edge is a threefold level that lies clear of the other bands, so no split-off energy is given.", "The remaining notes are on the crystal's structure and ground state.", "The crystal lies 37 meV per atom above another structure of this formula, one from the Materials Project in space group Fddd."]}, "run_times": {"this_property": ["r²SCAN+SOC single point with band energies (12 atoms, 54 k-points, with a search for the band edges over many further k-points): 8 s on 16 vCPUs (AMD EPYC)."]}}